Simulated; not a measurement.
{"fragment": "AlH2I", "formula": "AlH2I", "face": "Cu(111)", "about": "Part of a network of reactions for the thermal atomic layer deposition of Cu on itself. The slab was cut from the crystal at rev-vdW-DF2's lattice (a = 3.608 Å), and is 6.2 Å thick, with its lowest 50% of atoms held. In rev-vdW-DF2's tests of this slab with Cl, CO and an adatom, a finer k-mesh than the energies' moved an energy of adsorption by up to 0.02 eV (1.4%), a wider cell (where the site was the same) by 0.03 eV (2.2%), and more held layers by 0.04 eV (3.0%), where the percentages are of those energies' mean size.", "method": "Plane-wave PAW DFT. rev-vdW-DF2 made the structures and vibrations, from starts that learned potentials proposed, and r²SCAN+rVV10, optB88-vdW and RPBE are single points on those structures. optB88-vdW is close kin to rev-vdW-DF2, so their agreement shows little, and RPBE has no dispersion, so it binds large fragments too weakly. A star marks what is adsorbed. Each fragment is alone in its cell on a clean face, where a film that grows is crowded and rough. Energies are electronic, with no zero-point energy unless they say so. The slab is Cu64, with its lowest 32 atoms held, in a cell of 0.90 nm² by 22.5 Å, with a dipole correction. Its k-mesh is 2×2 shifted for structures and 4×4 shifted for energies, which are extrapolated from a Gaussian smearing of 0.2 eV. Each energy had a search for lower electronic states. rev-vdW-DF2's also tested for a magnet, and the other methods have spin only where it found one. Free molecules and solids were relaxed in rev-vdW-DF2 too, in cells and meshes of their own, and each method has one cutoff for them and the slab. Atoms count as bonded within 1.22 times the sum of their covalent radii plus 0.1 Å, and hollows of different stacking aren't told apart. Wavenumbers are with the slab held still, so by the reduced mass the stretch of a bond to one of its atoms is too low, by up to about half where that atom is much the lighter.", "search": "The learned potential PET-MAD relaxed 40 starts, which were made by docking it at random sites. It then tried 16 changes to the lowest. Another learned potential relaxed 96 more starts. DFT relaxed 6 of the proposed structures.", "known_errors": ["Against 9 binding energies of H, O and small molecules on Ru, Rh and Ir, derived from measurements, the mean absolute error was 0.33 eV (29% of the mean size) in rev-vdW-DF2, 0.49 (43%) in r²SCAN+rVV10, 0.33 (29%) in optB88-vdW and 0.29 (25%) in RPBE. In rev-vdW-DF2, all of them were too strong. RPBE's error is mostly that of NH₃ and two alkanes, which it binds too weakly or not at all. In rev-vdW-DF2, 7 differences between them of over 0.2 eV (0.61 on average) were 25% off, and 100% had the right sign. So rev-vdW-DF2 missed our pass mark (0.2 eV and 25%, with differences under 50% off and 85% right in sign). Trends between faces are barely tested. No measured case had a halogen, a precursor or a large ligand, or was on Mo or a compound.", "In all 26 whole reactions that were checked against tabulated enthalpies (of metal halides, carbonyls and RuO₄), all four methods put the way from the gaseous precursor to the film too far uphill, by a mean 1.6 to 1.9 eV a molecule (47% to 57% of the mean size). Their spread doesn't show this error, and how it's shared among the steps is unknown.", "A random 75 early fragments were searched again, about three times as hard and from another seed. In rev-vdW-DF2 that found a state over 0.1 eV lower (3% of a mean formation energy) in 6 of them, by at most 0.8 eV. The larger ones among them had had about 50 to 65 starts on PET-MAD, where later ones have 112."], "first_starts_that_became_something_else_on_PET-MAD": {"AlH* + H* + I*": 6, "Al* + 2 H* + I*": 5, "AlI* + 2 H*": 4, "AlHI* + H*": 4}, "adsorption_energy_eV": {"reaction": "AlH2I(g) → AlH2I*", "rev-vdW-DF2": -1.97, "r²SCAN+rVV10": -2.47, "optB88-vdW": -1.88, "RPBE": -1.03, "range": "1.44 eV, 78% of their mean size (0.59 eV without RPBE)", "signs": "agree"}, "formation_energy_eV": {"reaction": "Al(solid) + HI(g) + 0.5 H2(g) → AlH2I*", "rev-vdW-DF2": -2.02, "r²SCAN+rVV10": -2.46, "optB88-vdW": -2.13, "RPBE": -1.15, "range": "1.31 eV, 68% of their mean size (0.44 eV without RPBE)", "signs": "agree"}, "desorption": {"about": "Whole, by detailed balance with an ideal gas, assuming that every collision sticks with no barrier, on 15 sites a nm². It may react sooner. The adsorbate's atoms vibrate harmonically on a rigid slab, with imaginary modes and those under 50 cm⁻¹ raised to that, which understates the entropy of what is loosely bound.", "°C": [200, 300, 400], "rev-vdW-DF2_zero_point_change_on_adsorbing_eV": 0.03, "free_energy_of_adsorption_at_10_Pa_eV": {"rev-vdW-DF2": [-0.7, -0.44, -0.19], "r²SCAN+rVV10": [-1.2, -0.94, -0.69], "optB88-vdW": [-0.61, -0.36, -0.11], "RPBE": [0.24, 0.49, 0.74]}, "log10_rate_constant_per_s": {"rev-vdW-DF2": [-3.6, -0.1, 2.3], "r²SCAN+rVV10": [-8.9, -4.5, -1.5], "optB88-vdW": [-2.7, 0.6, 2.9], "RPBE": [6.4, 8.1, 9.3], "range": [15.3, 12.6, 10.8], "range_without_RPBE": [6.2, 5.1, 4.4]}}, "in_rev-vdW-DF2": {"bonded": "Al to 3 Cu; H to 1 Cu; I to 3 Cu", "bonds_to_the_slab_Å": {"Al1–Cu(s)": [2.45, 2.48, 2.55], "H3–Cu(s)": [1.64], "I4–Cu(s)": [2.74, 2.85, 2.91]}, "own_bonds_Å": {"Al1–H2": 1.58, "Al1–H3": 1.77, "Al1–I4": 2.85}, "bader_charge_e": 0.27, "bader_charges_e": {"Al1": 1.88, "H2": -0.68, "H3": -0.54, "I4": -0.4}, "work_function_eV": {"clean": 5.02, "with_it": 4.9}, "d_band_centre_of_the_bonded_atoms_when_clean_eV": -2.44, "largest_move_of_a_slab_atom_Å": 0.11, "wavenumbers_cm-1": "26 48 74 135 162 257 398 436 484 1096 1320 1883", "poses_and_their_eV_above_it_on_the_structures_mesh": [["Al to 3 Cu; H to 1 Cu; I to 3 Cu", 0.0], ["Al to 3 Cu; H to 1 Cu; I to 3 Cu", 0.02], ["Al to 3 Cu; H to 1 Cu (×2)", 0.2]], "structure_Å": "Al1 0.00 0.00 2.01; H2 0.04 0.63 3.46; H3 -1.47 -0.92 1.69; I4 1.50 -2.39 2.42; Cu(s) -1.25 -0.80 0.06; Cu(s) 1.40 -0.76 0.02; Cu(s) 0.13 1.43 -0.01; Cu(s) 0.10 -3.05 0.02; Cu(s) 2.68 -3.02 0.03"}, "run_times": ["a search for a fragment's poses with the learned potential PET-MAD (68 atoms): 271 s on 16 vCPUs (Intel Xeon).", "relaxations with a learned potential, and not DFT (68 atoms): 16 s on one shared H100.", "rev-vdW-DF2 relaxation of a slab, 7 runs (64 to 68 atoms): 33 to 193 s each on 16 vCPUs (AMD EPYC, Intel Xeon).", "rev-vdW-DF2 single point on a slab, with a search for lower electronic states, 3 runs (64 to 68 atoms): 61 to 509 s each on 16 vCPUs (AMD EPYC, Intel Xeon).", "r²SCAN+rVV10 single point on a slab, with a search for lower electronic states, 2 runs (64 to 68 atoms): 156 to 480 s each on 16 vCPUs (AMD EPYC, Intel Xeon).", "optB88-vdW single point on a slab, with a search for lower electronic states, 2 runs (64 to 68 atoms): 51 to 74 s each on 16 vCPUs (AMD EPYC, Intel Xeon).", "RPBE single point on a slab, with a search for lower electronic states, 2 runs (64 to 68 atoms): 42 to 170 s each on 16 vCPUs (AMD EPYC, Intel Xeon).", "rev-vdW-DF2 force constants of an adsorbate by finite differences in the DFT code (68 atoms): 336 s on 16 vCPUs (AMD EPYC)."]}